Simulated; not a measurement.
{"formula": "WPd4Ag", "space_group": "Pmmm", "property": "relaxed structure and formation energy", "method": {"name": "r²SCAN", "program": "dft", "known_error": "On alloys and other crystals with few anions or none in our tests, it missed measured formation enthalpies by 0.05 eV per atom and volumes by 1.5% on average. Its competing phases and elements may have used any of our builds. Put on one zero, their energies agreed within 0.13 meV per atom in nine of ten, but about one magnetic run in fifty ended in another state."}, "notes": ["A learned potential took the relaxation's first steps, and DFT finished it. No distortion of lower symmetry was looked for, except any that an order of spins or orbitals brings, so the crystal may be unstable against one.", "The values with spin–orbit coupling rest on a further run, with no atom moved. All the others leave it out.", "The hull is built from a list of measured and predicted phases of these elements, in the same method. Most of those were relaxed by a learned potential and then loosely by DFT, which in a few left the potential's cell as it was.", "In our tests the cohesive energies of 22 transition metals missed by 0.4 eV per atom on average, and a compound carries its elements' errors in proportion.", "The states at the Fermi level are averaged over about 0.1 eV.", "A label such as Pd1 counts that element's sites, in the structure's order.", "The formation energy is relative to bcc W, fcc Pd (ferromagnetic in r²SCAN, unlike the real metal; the moments lower that metal by about 10 meV per Pd atom) and fcc Ag.", "Our list of phases has no other structure of this formula, so none was compared."], "values": {"formation_energy_eV_per_atom": -0.057, "energy_above_hull_meV_per_atom": 33, "cohesive_energy_eV_per_atom": 4.6, "band_gap_eV": 0.0, "states_at_fermi_level_per_eV_per_atom": 0.5, "unenhanced_sommerfeld_coefficient_mJ_per_K2_per_mol_of_atoms": 1.17, "density_g_per_cm3": 13.02, "volume_Å3_per_atom": 15.25, "magnetic_order": "none", "formation_energy_with_spin_orbit_eV_per_atom": -0.05, "band_gap_with_spin_orbit_eV": 0.0, "states_at_fermi_level_with_spin_orbit_per_eV_per_atom": 0.5, "dimensions_of_bonding": 3, "is_polar": false, "nearest_neighbours_Å": {"Pd–Pd": 2.65, "W–Pd": 2.66, "Ag–Ag": 2.77}, "neighbours": {"W": "10 Pd (2 at 2.66 and 8 at 2.77 Å) and 2 W at 2.77 Å [cuboctahedron]", "Pd1": "1 W at 2.66 Å, 7 Pd (6 at 2.77 and 1 at 2.96 Å) and 4 Ag at 2.84 Å [cuboctahedron]", "Pd2": "7 Pd (1 at 2.65 and 6 at 2.77 Å), 4 W at 2.77 Å and 1 Ag at 2.81 Å [cuboctahedron]", "Ag": "2 Ag at 2.77 Å and 10 Pd (2 at 2.81 and 8 at 2.84 Å) [cuboctahedron]"}, "lowest_mixture_of_other_formulas": [{"formula": "WPd8", "space_group": "I4/mmm", "share_of_atoms": 0.688, "formation_energy_eV_per_atom": -0.107, "structure_is_from": "Alexandria"}, {"formula": "PdAg3", "space_group": "P4/mmm", "share_of_atoms": 0.222, "formation_energy_eV_per_atom": -0.075, "structure_is_by_analogy": true}, {"formula": "W", "share_of_atoms": 0.09}], "energy_above_that_mixture_meV_per_atom": 33}, "structure": {"cell": {"a": 2.771, "b": 3.988, "c": 8.279}, "sites": [["W", "1a", 0, 0, 0], ["Pd", "2q", 0, 0, 0.3214], ["Pd", "2t", 0.5, 0.5, 0.1602], ["Ag", "1h", 0.5, 0.5, 0.5]], "relaxed_in": "r²SCAN", "before_relaxation": {"source": "a calculated one from the Alexandria database", "space_group": "Pmmm", "cell": {"a": 2.792, "b": 4.028, "c": 8.376}, "sites": [["W", "1a", 0, 0, 0], ["Pd", "2q", 0, 0, 0.321], ["Pd", "2t", 0.5, 0.5, 0.1598], ["Ag", "1h", 0.5, 0.5, 0.5]]}}, "notes_on_the_results": {"notes": ["No lower state came from starting with parallel or opposed spins."]}, "run_times": {"relaxation_and_ground_state": ["The learned potential PET-MAD, first guess at the structure, which DFT may not use (6 atoms): 15 s on 4 vCPUs (AMD EPYC).", "r²SCAN single point, 13 runs: from 7 s (6 atoms, 324 k-points, light settings) to 50 s (12 atoms, 189 k-points, spin-polarised, light settings) on 4 vCPUs, summing to 4.7 min.", "r²SCAN relaxation (6 atoms, 420 k-points, 6 steps): 25 s on 4 vCPUs (Intel Xeon).", "r²SCAN relaxation (6 atoms, 936 k-points, 4 steps): 6 s on 16 vCPUs (AMD EPYC).", "r²SCAN single point with band energies (6 atoms, 480 k-points, bands at 408 k-points): 8 s on 16 vCPUs (AMD EPYC).", "r²SCAN single point with density of states (6 atoms, 216 k-points, 1,728-point k-mesh for the density of states): 18 s on 4 vCPUs (AMD EPYC).", "r²SCAN+SOC single point with density of states (6 atoms, 216 k-points, 1,728-point k-mesh for the density of states): 18 s on 16 vCPUs (AMD EPYC).", "Together these used 31 vCPU-minutes."]}}